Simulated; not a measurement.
{"formula": "Ba2CuSb2", "space_group": "C2/m", "property": "Bader charges", "method": {"name": "r²SCAN+rVV10, with Bader's analysis of the density", "program": "our DFT code", "known_error": "In our tests on over 100 crystals, our DFT code's and VASP's mean charges of an element differed by 0.01 e in the median, and by about 0.3 e at most, in perchlorates, where our DFT code's match a calculation with all the electrons."}, "notes": ["Sites are numbered by element in the order of the structure's list, and are given only where an element's atoms differ by 0.05 e or more.", "A Bader charge is not an oxidation state: in a salt it's usually smaller, and in an alloy it also counts how the atoms share the space.", "Our own script averages the atoms' charges, and gives any maximum of the density on a bond between two like atoms of a non-metal or metalloid to those atoms.", "Electrons between the atoms, as in an electride, count as an atom's unless the density has a maximum there.", "The values leave out spin–orbit coupling."], "caution": "The crystal's structure or ground state is in some doubt; see the notes after the results.", "values": {"mean_charges_e": {"Ba": 1.27, "Cu": -0.22, "Sb": -1.16}, "charges_of_unlike_sites_e": {"Sb1": -0.85, "Sb2": -1.47}, "mean_basin_volumes_Å3": {"Ba": 29.5, "Cu": 21.0, "Sb": 42.1}}, "structure": {"cell": {"a": 12.474, "b": 4.623, "c": 12.083, "beta": 109.46}, "sites": [["Ba", "4i", 0.0842, 0, 0.4068], ["Ba", "4i", 0.3095, 0, 0.8579], ["Cu", "4i", 0.4212, 0, 0.1774], ["Sb", "4i", 0.047, 0, 0.9045], ["Sb", "4i", 0.3466, 0, 0.3521]], "relaxed_in": "r²SCAN+rVV10", "starting_structure": "a calculated one from the Alexandria database"}, "ground_state": {"method": "r²SCAN+rVV10", "program": "our DFT code", "energy_above_hull_meV_per_atom": 30, "magnetic_order": "none"}, "notes_on_the_results": {"notes": ["The remaining notes are on the crystal's structure and ground state.", "The ground state's bands, in r²SCAN+rVV10, touch or overlap only slightly, and that functional can close a real gap."]}, "run_times": {"this_property": ["Our DFT code, r²SCAN+rVV10 single point with Bader charges (10 atoms, 288 k-points): 25 s on 16 vCPUs (AMD EPYC)."]}}